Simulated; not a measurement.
{"molecule": "Rh(C4H6)", "what": "How (butadiene)rhodium ionises, takes up an electron and breaks into ions, in the gas", "formula": "C4H6Rh", "ligands": {"C4H6": "butadiene"}, "about": "Each species is calculated as one molecule in vacuum, in its lowest form found. Molecules are chosen to fill series, and some have never been made.", "series": ["The ions of M(C4H6), in the gas", "The ions of RhL (L neutral), in the gas", "Ions by the loss of C4H6 from M(C4H6), in the gas", "Ions by the loss of L from RhL (L neutral), in the gas"], "method": {"program": "PySCF 2.15.1, with density fitting. Our own code converges most of its orbitals, by direct minimisation, moves the atoms, and does some of its sums in a faster order.", "structures": "Relaxed in ωB97X-D3(BJ) and def2-TZVP (def2-SVP on C and H past 12 atoms), with core potentials beyond Kr, and with diffuse s and p functions for an anion. Differences of its forces gave the harmonic vibrations. Hirshfeld's charges and spins rest on spherical, spin-restricted Hartree–Fock atoms in their ground configurations, with fractional fillings.", "search": "A neutral's shapes, conformers and spins were searched with the learned potential OrbMol-v2, and then with DFT. Each ion was relaxed in its likely spins, first in def2-SVP, from the neutral's structure, from forms that the potential proposed and, with up to 8 atoms, from stretched and bent ones. It's the lowest form that any start reached, even if its bonds changed. Other isomers weren't searched for, and may lie lower.", "energies": "Differences of single points on those structures, with all electrons and scalar relativity (X2C), in x2c-TZVPPall with diffuse s, p and d functions (on H, x2c-TZVPall with a diffuse s). Each electronic state is the lowest found in ωB97X-D3(BJ), and the other methods start from it. Open shells are unrestricted, and so is a singlet where that was found to lower it. The main method is ωB97M-V, whose VV10 term is added after convergence, and B2GP-PLYP is a double hybrid. Each species has the spin that is lowest in ωB97M-V, unless all three other functionals put another lower. PBE0, and r²SCAN more so, tend to spread a hole or an extra electron too widely, which makes such ions too stable. An anion counts only if it holds its electron, in ωB97M-V and at its own structure, since the energy of one that doesn't depends on the basis.", "CCSD(T)": "On BHandHLYP's determinant of the same state, in x2c-QZVPPall with diffuse s to f functions (on H, x2c-TZVPPall with diffuse s and p). The empty orbitals are cut to the natural ones with fillings over about 10⁻⁴, and MP2 adds the rest. The valence is correlated, with the outer core of groups 1 to 12 and the filled d shell of groups 13 and 14. It isn't extrapolated to a complete basis.", "shared_terms": "Every method's value includes the same spin–orbit shift, from two-component X2C with Boettger's screening, in a split-valence basis, with 30% exact and 70% non-collinear Slater exchange, whose spin part is scaled where a transition metal's spin would otherwise change. In tests that scaling itself lowered a state by up to 0.14 eV (2% of an ionisation energy), and which states had it isn't recorded. The shift can also miss much of a degenerate level's lowering, which matters most in small radicals of heavy metals. Adiabatic values and thresholds are for 0 K, with the same unscaled zero-point energies. Vertical ones have none. An affinity is positive where the anion lies below the neutral.", "neutrals_whose_search_was_refined_in_PBE0-D3(BJ)_in_dft": ["Rh(C4H6)", "1,3-C4H6"]}, "checks_against_measurements": ["On 24 measured vertical ionisation energies of transition metals' compounds (d⁰ and d¹⁰ halides and oxides, metallocenes and two carbonyls), ωB97M-V is off by a mean of 0.22 eV (2.3%), which passes the limit of 5% that was set beforehand, as do its trends. It had no case like this one, so this counts as unchecked.", "On 23 measured adiabatic ionisation energies of transition metals' compounds (small oxides, carbonyls, Cp compounds and three monofluorides), ωB97M-V is off by a mean of 0.22 eV (2.9%), which passes the limit of 5% that was set beforehand, as do its trends. It had no case like this one, so this counts as unchecked.", "On 36 measured adiabatic electron affinities of transition metals' compounds (mostly oxides and carbonyls, with only two halides), ωB97M-V is off by a mean of 0.20 eV (9.8%), which passes the limit of 12% that was set beforehand, as do its trends. It had no case like this one, so this counts as unchecked.", "On 14 measured vertical detachment energies (two thirds of them of metal halides' closed-shell anions), ωB97M-V is off by a mean of 0.13 eV (2.7%), but that is too few to judge. It gave no value for 1 more. Its mean signed error is -2.0%, and its largest is 0.22 eV. Its differences between related molecules are 17% off, and 5 of the 5 that are clearly not zero have the right sign. The other methods' mean errors are PBE0-D3(BJ) 11.1% on 14, r²SCAN-D4 15.0% on 14, B2GP-PLYP-D3(BJ) 5.4% on 14, CCSD(T) 1.2% on 14.", "On 16 measured thresholds of dissociative ionisation (of halomethanes, three hydrides and three carbonyls), ωB97M-V is off by a mean of 0.25 eV (2.1%), which passes the limit of 3% that was set beforehand, as do its trends. It had no case like this one, so this counts as unchecked.", "Vertical affinities and the other thresholds have no check of their own."], "check_of_the_search": "120 of these molecules, of up to 25 atoms, were drawn at random and calculated again from other starts, with twice the search. Of 63 main-group ones, 59 kept their ionisation energies and adiabatic affinity within 0.05 eV (about 0.5% of an ionisation energy), and in 1 a value changed by over 0.2 eV or only one search found the ion. Of 57 with a transition metal, 54 kept their ionisation energies and adiabatic affinity within 0.05 eV (about 0.5% of an ionisation energy), and in none a value changed by over 0.2 eV or only one search found the ion.", "check_in_a_second_code": "Psi4 1.11 repeated ωB97M-V's single points for 56 small molecules drawn at random, from its own first guess and with no search for the electronic state. Of 99 adiabatic ionisation energies and affinities, 88 agree within 0.02 eV (about 0.2% of an ionisation energy, or 1% of an affinity), and 9 differ by over 0.1 eV. In 8 of those Psi4's total energies are the higher, as they would be if it stopped in a higher state. The median difference is 0.3 meV. ", "doubts": ["One determinant may give only part of the spin–orbit lowering of the free Rh, so thresholds that produce it may be too high.", "One determinant may give only part of the spin–orbit lowering of the free Rh⁺, so thresholds that produce it may be too high.", "One determinant may give only part of the spin–orbit lowering of the free Rh⁻, so thresholds that produce it may be too high.", "Some of these results are doubtful; see the notes after them."], "ionisation": {"vertical_ionisation_energy": {"eV": {"ωB97M-V": 6.41, "PBE0-D3(BJ)": 6.45, "r²SCAN-D4": 6.44, "B2GP-PLYP-D3(BJ)": 6.36, "CCSD(T)": 6.35}, "agreement": "They agree on its sign, and span 0.10 eV (2% of ωB97M-V's).", "of_which_eV": {"spin–orbit": -0.01}}, "adiabatic_ionisation_energy": {"eV": {"ωB97M-V": 6.22, "PBE0-D3(BJ)": 6.19, "r²SCAN-D4": 6.16, "B2GP-PLYP-D3(BJ)": 6.02, "CCSD(T)": 6.12}, "agreement": "They agree on its sign, and span 0.20 eV (3% of ωB97M-V's).", "of_which_eV": {"zero-point": 0.06, "spin–orbit": 0.0}}, "the_ion's_relaxation_from_the_neutral's_structure_in_ωB97M-V_eV": -0.26, "the_orbital_that_is_emptied_in_ωB97M-V": {"percent_on": {"Rh 4d": 58, "C 2p": 36}, "rms_radius_Å": 1.7, "without_that_electron_it_is_a": "singlet"}}, "attachment": {"vertical_electron_affinity": {"eV": {"ωB97M-V": 0.22, "PBE0-D3(BJ)": 0.4, "r²SCAN-D4": 0.53, "B2GP-PLYP-D3(BJ)": 0.28, "CCSD(T)": 0.48}, "agreement": "They agree on its sign, and span 0.31 eV (141% of ωB97M-V's).", "of_which_eV": {"spin–orbit": 0.0}}, "adiabatic_electron_affinity": {"eV": {"ωB97M-V": 0.39, "PBE0-D3(BJ)": 0.41, "r²SCAN-D4": 0.52, "B2GP-PLYP-D3(BJ)": 0.81, "CCSD(T)": 0.65}, "agreement": "They agree on its sign, and span 0.42 eV (108% of ωB97M-V's).", "of_which_eV": {"zero-point": 0.08, "spin–orbit": 0.0}}, "anion's_vertical_detachment_energy": {"eV": {"ωB97M-V": 0.67, "PBE0-D3(BJ)": 0.61, "r²SCAN-D4": 0.68, "B2GP-PLYP-D3(BJ)": 0.95, "CCSD(T)": 0.83}, "agreement": "They agree on its sign, and span 0.34 eV (51% of ωB97M-V's).", "of_which_eV": {"spin–orbit": 0.01}}, "the_ion's_relaxation_from_the_neutral's_structure_in_ωB97M-V_eV": -0.09, "the_extra_electron's_orbital_in_the_relaxed_anion_in_ωB97M-V": {"percent_on": {"Rh 4d": 63, "C 2p": 28, "beyond the free atoms' filled and partly filled shells": 6}, "rms_radius_Å": 1.8, "without_that_electron_it_is_a": "doublet"}}, "breaking": {"a_threshold_is": "The least energy that an electron has to bring, for two parts at rest in their lowest forms. An ion can appear later than that, since no barrier or rate of breaking is calculated, and attachment happens only at the molecule's resonances, which aren't calculated either. A negative threshold means that the step gives out energy. To break a bond into neutrals or an ion pair, an electron usually has to excite the molecule first, which can take several eV more than the energy given. Only the breaks that are listed were calculated, and another, such as one within a ligand or the loss of H2 or HX, may need less.", "breaks": [{"parts": [{"species": "Rh", "name": "rhodium atom", "spins": {"Rh": "quartet", "Rh⁺": "triplet", "Rh⁻": "triplet"}, "in_ωB97M-V_eV": {"adiabatic ionisation energy": 7.11, "adiabatic electron affinity": 1.0}}, {"species": "1,3-C4H6", "name": "1,3-butadiene", "spins": {"1,3-C4H6": "singlet", "1,3-C4H6⁺": "doublet"}, "in_ωB97M-V_eV": {"adiabatic ionisation energy": 8.76}, "notes": ["No form of 1,3-C4H6⁻ was found that holds its electron and lies less than 1 eV above 1,3-C4H6, in ωB97X-D3(BJ) and without zero-point energy."]}], "thresholds": [{"bond dissociation energy at 0 K": "Rh(C4H6) → Rh + 1,3-C4H6", "eV": {"ωB97M-V": 2.1, "PBE0-D3(BJ)": 2.04, "r²SCAN-D4": 2.24, "B2GP-PLYP-D3(BJ)": 2.17, "CCSD(T)": 2.15}, "agreement": "They agree on its sign, and span 0.20 eV (10% of ωB97M-V's).", "of_which_eV": {"zero-point": -0.04, "spin–orbit": -0.06}}, {"dissociative ionisation": "e⁻ + Rh(C4H6) → Rh⁺ + 1,3-C4H6 + 2 e⁻", "eV": {"ωB97M-V": 9.2, "PBE0-D3(BJ)": 9.56, "r²SCAN-D4": 9.94, "B2GP-PLYP-D3(BJ)": 9.57, "CCSD(T)": 9.59}, "agreement": "They agree on its sign, and span 0.74 eV (8% of ωB97M-V's).", "of_which_eV": {"zero-point": -0.04, "spin–orbit": -0.06}, "dissociation_energy_of_Rh(C4H6)⁺_into_these_in_ωB97M-V_eV": 2.98}, {"dissociative ionisation": "e⁻ + Rh(C4H6) → Rh + 1,3-C4H6⁺ + 2 e⁻", "eV": {"ωB97M-V": 10.85, "PBE0-D3(BJ)": 10.72, "r²SCAN-D4": 10.86, "B2GP-PLYP-D3(BJ)": 10.98, "CCSD(T)": 11.19}, "agreement": "They agree on its sign, and span 0.47 eV (4% of ωB97M-V's).", "of_which_eV": {"zero-point": -0.06, "spin–orbit": -0.06}, "dissociation_energy_of_Rh(C4H6)⁺_into_these_in_ωB97M-V_eV": 4.63}, {"dissociative attachment": "e⁻ + Rh(C4H6) → Rh⁻ + 1,3-C4H6", "eV": {"ωB97M-V": 1.09, "PBE0-D3(BJ)": 1.13, "r²SCAN-D4": 1.23, "B2GP-PLYP-D3(BJ)": 1.2, "CCSD(T)": 1.02}, "agreement": "They agree on its sign, and span 0.21 eV (19% of ωB97M-V's).", "of_which_eV": {"zero-point": -0.04, "spin–orbit": -0.07}, "dissociation_energy_of_Rh(C4H6)⁻_into_these_in_ωB97M-V_eV": 1.48}, {"ion pair": "e⁻ + Rh(C4H6) → Rh⁻ + 1,3-C4H6⁺ + e⁻", "eV": {"ωB97M-V": 9.85, "PBE0-D3(BJ)": 9.81, "r²SCAN-D4": 9.85, "B2GP-PLYP-D3(BJ)": 10.01, "CCSD(T)": 10.05}, "agreement": "They agree on its sign, and span 0.24 eV (2% of ωB97M-V's).", "of_which_eV": {"zero-point": -0.06, "spin–orbit": -0.07}}]}], "notes": ["In ωB97M-V the lowest dissociative ionisation here is e⁻ + Rh(C4H6) → Rh⁺ + 1,3-C4H6 + 2 e⁻, at 9.20 eV. It's the lowest in the other methods too."]}, "structures": [{"species": "Rh(C4H6)", "spin": "doublet", "⟨S²⟩_in_ωB97M-V": 0.76, "in_ωB97X-D3(BJ)": {"parts": [{"part": "Rh", "count": 1, "Hirshfeld_charge_e": 0.24, "Hirshfeld_spin": 0.86}, {"part": "C4H6", "count": 1, "distances_Å": {"Rh–C": [2.096, 2.096, 2.213, 2.214]}, "Hirshfeld_charge_e": -0.24, "Hirshfeld_spin": 0.14}], "zero_point_energy_eV": 2.373, "atoms_Å": "Rh 0.000 0.000 0.000; C -0.569 1.667 -1.340; C 0.077 2.087 -0.172; C 1.369 1.570 0.233; C 2.064 0.613 -0.515; H -1.590 1.995 -1.504; H -0.017 1.407 -2.237; H -0.460 2.693 0.552; H 1.711 1.823 1.232; H 2.955 0.175 -0.080; H 2.019 0.591 -1.599"}}, {"species": "Rh(C4H6)⁺", "spin": "singlet", "spins_relaxed": ["singlet", "triplet"], "starts_relaxed": {"by the learned potential": 22, "by DFT": 3}, "in_ωB97X-D3(BJ)": {"parts": [{"part": "Rh", "count": 1, "Hirshfeld_charge_e": 0.62}, {"part": "C4H6", "count": 1, "distances_Å": {"Rh–C": [2.064, 2.064, 2.086, 2.086]}, "Hirshfeld_charge_e": 0.38}], "zero_point_energy_eV": 2.435, "atoms_Å": "Rh 0.000 0.000 0.000; C -0.558 1.521 -1.280; C 0.015 2.084 -0.108; C 1.302 1.606 0.281; C 1.897 0.610 -0.538; H -1.627 1.647 -1.425; H 0.012 1.403 -2.196; H -0.568 2.672 0.593; H 1.679 1.838 1.271; H 2.716 0.035 -0.114; H 1.920 0.695 -1.620"}}, {"species": "Rh(C4H6)⁻", "spin": "singlet", "spins_relaxed": ["singlet", "triplet"], "electronic_energies_of_other_low_spins_over_this_one_eV": {"triplet": {"ωB97M-V": 0.05, "PBE0-D3(BJ)": -0.11, "r²SCAN-D4": -0.14, "B2GP-PLYP-D3(BJ)": 0.43}}, "starts_relaxed": {"by the learned potential": 28, "by DFT": 5}, "in_ωB97X-D3(BJ)": {"parts": [{"part": "Rh", "count": 1, "Hirshfeld_charge_e": -0.12}, {"part": "C4H6", "count": 1, "distances_Å": {"Rh–C": [1.987, 1.988, 2.248, 2.252]}, "Hirshfeld_charge_e": -0.89}], "zero_point_energy_eV": 2.289, "atoms_Å": "Rh 0.000 0.000 0.000; C 1.848 -1.088 0.677; C 1.620 -0.894 -0.725; C 1.489 0.466 -1.231; C 0.377 0.782 -2.077; H 2.451 -0.364 1.225; H 1.945 -2.111 1.039; H 1.436 -1.750 -1.378; H 2.161 1.254 -0.884; H -0.002 0.027 -2.766; H 0.295 1.803 -2.450"}}], "notes_on_the_results": {"doubts": ["ωB97M-V is 0.39 eV from CCSD(T) for e⁻ + Rh(C4H6) → Rh⁺ + 1,3-C4H6 + 2 e⁻, so the main value is unsure.", "CCSD(T) is unsure, since its triples move it by 0.76 eV for e⁻ + Rh(C4H6) → Rh⁺ + 1,3-C4H6 + 2 e⁻ (and over 0.6 eV for 2 more thresholds).", "The methods disagree on the spin of Rh(C4H6)⁻: the triplet is lower in PBE0-D3(BJ) and r²SCAN-D4, by up to 0.14 eV. The relaxed Rh(C4H6)⁻ is taken as the singlet in every method.", "The doublet of Rh lies too close to its quartet to be sure of its spin.", "In the reference determinant of B2GP-PLYP-D3(BJ), Rh(C4H6)⁻ at the neutral's structure is a mixture of spins (⟨S²⟩ is 2.16, against 2.00 for a pure triplet), which makes B2GP-PLYP-D3(BJ) less sure."]}, "run_times": ["ωB97X-D3(BJ) relaxations of a neutral species, with its vibrations, and its single points in four functionals and with spin–orbit coupling, and its ions at that structure, its Hartree–Fock orbitals and its dipole in small fields, in PySCF (11 atoms): 939 s on 8 vCPUs (AMD EPYC).", "CCSD(T) in a quadruple-zeta basis, in PySCF, 6 runs (11 atoms): 283 to 1,719 s each on 16 vCPUs (AMD EPYC, Intel Xeon).", "search over the ions' shapes, conformers and spins, with the learned potential OrbMol-v2, 2 runs (10 to 11 atoms): 42 to 75 s each on 4 vCPUs (AMD EPYC).", "ωB97X-D3(BJ) relaxations of a cation, with its vibrations, and its single points in four functionals and with spin–orbit coupling, in PySCF (11 atoms): 407 s on 8 vCPUs (Intel Xeon).", "ωB97X-D3(BJ) relaxations of an anion, with its vibrations, and its single points in four functionals and with spin–orbit coupling, in PySCF (11 atoms): 881 s on 8 vCPUs (Intel Xeon).", "ωB97X-D3(BJ) relaxations of a neutral species, with its vibrations, and its single points in four functionals and with spin–orbit coupling, and its ions at that structure, its Hartree–Fock orbitals and its dipole in small fields, in PySCF, 2 runs (1 to 10 atoms): 111 to 207 s each on 4 vCPUs (AMD EPYC).", "CCSD(T) in a quadruple-zeta basis, in PySCF, 3 runs (1 atoms): 29 to 63 s each on 4 vCPUs (AMD EPYC).", "ωB97X-D3(BJ) relaxations of a cation, with its vibrations, and its single points in four functionals and with spin–orbit coupling, in PySCF, 2 runs (1 to 10 atoms): 38 to 285 s each on 4 vCPUs (AMD EPYC).", "ωB97X-D3(BJ) relaxations of an anion, with its vibrations, and its single points in four functionals and with spin–orbit coupling, in PySCF (1 atoms): 69 s on 4 vCPUs (AMD EPYC).", "CCSD(T) in a quadruple-zeta basis, in PySCF, 2 runs (10 atoms): 155 to 211 s each on 8 vCPUs (AMD EPYC).", "ωB97X-D3(BJ) relaxations of an anion, in PySCF (10 atoms): 63 s on 4 vCPUs (AMD EPYC)."]}